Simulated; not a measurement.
{"title": "On SnF₄(001), one Sn atom takes 3 dmae in exchange for the surface's halide", "sort": "ligand exchange", "process": "A model of a step in thermal atomic layer etching. Materials and reagents are varied systematically, so this pair needn't be a known or workable etch.", "surface": "SnF₄(001). The reacting atom is one of the top Sn atoms, chosen for its low coordination. It starts with 6 F as neighbours, of which 2 F are terminal.", "notation": "Each energy is that of its equation's right side less the left, so it's negative where energy is released. What isn't in square brackets is a gas. dmae is 2-dimethylaminoethoxide.", "series": [{"series": "On fluorides and fluorinated surfaces, a metal atom takes 3 dmae in exchange for the surface's halide", "what_changes": "the surface", "here": "SnF₄(001)"}, {"series": "On SnF₄(001), one Sn atom takes 3 of an anionic ligand in exchange for the surface's halide", "what_changes": "the ligand", "here": "dmae"}, {"series": "On SnF₄(001), one Sn atom takes one dmae after another", "what_changes": "their number", "here": 3}], "method": {"slab": "The slab was cut from the crystal, at r²SCAN+rVV10's lattice, as a stoichiometric and nonpolar one whose ending the learned potential PET-MAD chose. Both its sides were relaxed in r²SCAN+rVV10 before its lowest atoms were held. For this record DFT relaxed all but the 40 held atoms of the slab's 150 (Sn₃₀F₁₂₀), in a periodic cell of 12.84 by 12.84 Å at 90° (1.65 nm²) that is 30 Å high.", "dft": "Plane-wave PAW DFT in our DFT code, with a cutoff of 570 eV (around which the plane waves fade out), the Γ point alone, Gaussian smearing of 0.02 eV and a dipole correction. Each gas is one molecule in a box, at the same cutoff. Structures were converged on r²SCAN+rVV10's own forces, to 0.03 eV/Å unless a doubt says otherwise, by our optimiser, in which a learned potential only chooses the next point. Each energy is then a single point with a search for lower electronic states, magnetic ones included. The values in HSE06-D3(BJ), rev-vdW-DF2, RPBE and ωB97M-V are such single points on r²SCAN+rVV10's structures, and not those methods' own minima or saddles. RPBE has no dispersion term, so can put a state that dispersion binds, as it does a large adsorbed molecule, far too high.", "search": "Each changed surface was searched with the potential PET-MAD-S 1.6, learned from r²SCAN without spin, with D3(BJ) added, in 480 to 816 relaxations from random starts, short hot dynamics, ligands placed anew and hops of anions. Only forms in which every ligand is whole and bonded to the reacting atom, and no other metal atom has moved by over 1.6 Å, were counted. Those counts include a deeper search, from new starts and with more moves of anions, for the surface with 2 dmae on its Sn atom and 2 F fewer, the surface with 3 dmae on its Sn atom and 3 F fewer and the surface without its Sn atom and 4 F. The vacancy was also searched without the limit on moves, which gained 0.1 eV at most. More starts were then made from these states' forms and their relatives' (with other ligands, or more or fewer, on this slab or a like one), and most were first relaxed and ranked with a second learned potential. Such a start led DFT to the given form of [the surface with 2 dmae on its Sn atom and 2 F fewer] and [the surface with 3 dmae on its Sn atom and 3 F fewer]. This record's counts and times leave out that ranking, and the starts that weren't kept. Molecules' shapes and spins were searched with the learned potential OrbMol-v2. DFT relaxed the lowest one or few of each, and its own lowest is given. A lower form may exist.", "crystal": "The bulk crystal is SnF₄ in the space group I4/mmm, relaxed in r²SCAN+rVV10, with a 6×6×7 mesh of k-points."}, "known_errors": ["This sort missed our check against the temperatures at which chlorosilanes and TiCl₄ begin to etch fluoride powders, which tests only an order. Over 17 cases, the energy of an atom's whole removal from one flat face in r²SCAN+rVV10 put 28 of 38 like pairs (74%) in the measured order, where the mark was 75% and chance gives 50%. Those cases rest on seven slabs, and no other ligand or sort of surface was tested.", "A search with twice the effort and another seed led DFT to a form of one of the changed surfaces over 0.1 eV lower in 11 of 46 repeated cases (by up to 1.33 eV). Those repeats were made without any deeper search. On halides, slabs with 1.5 to 2.1 times the atoms changed 12 cases' energies by 0.076 eV on average (2.1% of their mean size), and by at most 0.22. VASP, on the same structures and where it found the same total moments, changed 26 cases' energies by 0.035 eV on average (1.3% of their mean size), and by at most 0.18. A finer k-mesh changed 24 cases' energies by 0.007 eV on average (0.2% of their mean size), and by at most 0.08.", "With two or more ligands on the atom, one search alone can miss a far lower form. ", "Molecules and crystals passed our check of the changes between like cases, against measured or tabulated enthalpies, which include the vibrations that these energies lack. r²SCAN+rVV10's mean errors, with their shares of the enthalpies' mean size, were 0.17 eV (5%) for 19 sublimations of halides, 0.10 eV (9%) for 13 gaseous dimers and adducts, 0.31 eV (33%) for 9 gas reactions that each exchange two to four F for Cl (half of it from InF₃ alone) and 0.33 eV (35%) for 4 reactions that form gaseous acetylacetonates. In the first two groups its values mostly lie above the enthalpies. On r²SCAN+rVV10's structures the four shares were 4, 8, 50 and 52% in HSE06-D3(BJ); 11, 10, 39 and 46% in rev-vdW-DF2; 43, 42, 41 and 53% in RPBE; 4, 5, 35 and 24% in ωB97M-V.", "Energies are electronic ones, extrapolated to no smearing, with no zero-point, thermal or entropy terms and no spin–orbit coupling. They hold for this slab and coverage, and the slab's size wasn't varied for this case.", "These are differences between minima. No barrier was calculated, nor any decomposition of the ligands, and each gas is the one written molecule, though some would condense or form larger ones."], "values": [{"quantity": "energy to take up the last ligand from its acid", "definition": "[the surface with 2 dmae on its Sn atom and 2 F fewer] + Hdmae → [the surface with 3 dmae on its Sn atom and 3 F fewer] + HF", "eV": {"r²SCAN+rVV10": 0.03, "HSE06-D3(BJ)": -0.03, "rev-vdW-DF2": 0.0, "RPBE": 0.63, "ωB97M-V": -0.07}, "agreement": "The 4 methods with dispersion lie on both sides of zero, and span 0.10 eV."}, {"quantity": "energy for the atom to leave with its ligands", "definition": "[the surface with 3 dmae on its Sn atom and 3 F fewer] → [the surface without its Sn atom and 4 F] + SnF(dmae)₃", "eV": {"r²SCAN+rVV10": 5.64, "HSE06-D3(BJ)": 4.84, "rev-vdW-DF2": 4.8, "RPBE": 1.24, "ωB97M-V": 5.55}, "agreement": "The 4 methods with dispersion agree on the sign, and span 0.84 eV, or 15% of r²SCAN+rVV10's value. RPBE, without dispersion, has the same sign as r²SCAN+rVV10."}, {"quantity": "energy for the atom to leave as its plain halide", "definition": "[the starting surface] → [the surface without its Sn atom and 4 F] + SnF₄", "eV": {"r²SCAN+rVV10": 4.56, "HSE06-D3(BJ)": 4.04, "rev-vdW-DF2": 3.28, "RPBE": 1.47, "ωB97M-V": 4.3}, "agreement": "The 4 methods with dispersion agree on the sign, and span 1.28 eV, or 28% of r²SCAN+rVV10's value. RPBE, without dispersion, has the same sign as r²SCAN+rVV10."}, {"quantity": "energy of the whole removal from this site", "definition": "[the starting surface] + 3 Hdmae → [the surface without its Sn atom and 4 F] + SnF(dmae)₃ + 3 HF", "eV": {"r²SCAN+rVV10": 3.75, "HSE06-D3(BJ)": 3.39, "rev-vdW-DF2": 2.63, "RPBE": 2.16, "ωB97M-V": 3.48}, "agreement": "The 4 methods with dispersion agree on the sign, and span 1.12 eV, or 30% of r²SCAN+rVV10's value. RPBE, without dispersion, has the same sign as r²SCAN+rVV10."}, {"quantity": "energy of the whole removal from the bulk crystal", "definition": "[one Sn atom's share of the bulk crystal] + 3 Hdmae → SnF(dmae)₃ + 3 HF", "eV": {"r²SCAN+rVV10": 1.32, "HSE06-D3(BJ)": 1.09, "rev-vdW-DF2": 0.81, "RPBE": 0.98, "ωB97M-V": 1.14}, "agreement": "The 4 methods with dispersion agree on the sign, and span 0.51 eV, or 39% of r²SCAN+rVV10's value. RPBE, without dispersion, has the same sign as r²SCAN+rVV10."}], "notes": ["In the search for the surface with 3 dmae on its Sn atom and 3 F fewer, the learned potential met a form 0.26 eV below the given one, in which a ligand broke up or bonded to another atom than a metal's, and which DFT didn't calculate. That form was passed over, so the state may be metastable."], "states": {"about": "All of these are r²SCAN+rVV10's, unless a key names another method. An atom's number is its place in the cell, and a bonded neighbour is any atom within about 1.3 times the sum of the covalent radii. A slab's gap and edges are those of the whole thin slab at its k-points, surface states and underside included, so they aren't the material's own. Where a molecule has no bound empty level, its LUMO is a state of its box. The dipole is the whole cell's, and is positive where its positive end is on top. Numbers differ from state to state. Positions are those of the reacting atom, its ligands and their bonded neighbours, or of the atoms around a vacancy, with the vacuum along +z.", "each": [{"state": "the starting surface", "formula": "Sn₃₀F₁₂₀", "bonded_neighbours_Å": {"Sn13": "F79 1.87, F80 1.89, F78 2.03, F83 2.03, F117 2.03, F92 2.03"}, "bonds_that_tie_it_to_the_surface_Å": {"Sn13": [2.03, 2.03, 2.03, 2.03]}, "bader_charges_e": {"Sn13": 2.87}, "gap_eV": {"r²SCAN+rVV10": 4.47, "HSE06-D3(BJ)": 5.94}, "band_edges_from_the_vacuum_eV": {"r²SCAN+rVV10": {"highest_filled": -11.32, "lowest_empty": -6.85}, "HSE06-D3(BJ)": {"highest_filled": -12.55, "lowest_empty": -6.61}}, "dipole_e_Å": 0.0, "positions_Å": "Sn13 6.42 0.00 15.54; F78 7.06 1.93 15.56; F79 6.42 0.00 17.41; F80 6.42 0.00 13.65; F83 8.35 -0.64 15.56; F92 5.78 -1.93 15.56; F117 4.49 0.64 15.56"}, {"state": "the surface with 2 dmae on its Sn atom and 2 F fewer", "formula": "Sn₃₀C₈H₂₀N₂O₂F₁₁₈", "other_starts_relaxed_by_dft_lie_higher_by_eV": [0.51, 0.56, 0.59, 0.59, 0.59, 0.65], "bonded_neighbours_Å": {"Sn13": "F80 1.89, F79 1.91, F78 2.11, F116 2.17, F83 2.20, O149 2.18, O165 2.27"}, "bonds_that_tie_it_to_the_surface_Å": {"Sn13": [2.11, 2.17, 2.2]}, "ligands'_bonds_to_metal_atoms_Å": ["dmae: O149–Sn13 2.18, O149–Sn22 2.16, N152–Sn22 2.22", "dmae: O165–Sn13 2.27, O165–Sn16 2.08, N168–Sn16 2.23"], "rise_from_its_starting_place_Å": 0.41, "bader_charges_e": {"Sn13": 2.78, "O149": -1.16, "N152": -1.11, "O165": -1.17, "N168": -1.09, "sum over the ligands": -0.61}, "gap_eV": {"r²SCAN+rVV10": 3.29, "HSE06-D3(BJ)": 4.48}, "dipole_e_Å": 2.45}, {"state": "the surface with 3 dmae on its Sn atom and 3 F fewer", "formula": "Sn₃₀C₁₂H₃₀N₃O₃F₁₁₇", "other_starts_relaxed_by_dft_lie_higher_by_eV": [0.09, 0.1, 0.16, 0.22, 0.31], "bonded_neighbours_Å": {"Sn13": "F79 1.88, F78 2.15, F115 2.19, F82 2.26, O180 1.94, O148 2.19, O164 2.30"}, "bonds_that_tie_it_to_the_surface_Å": {"Sn13": [2.15, 2.19, 2.26]}, "ligands'_bonds_to_metal_atoms_Å": ["dmae: O148–Sn13 2.19, O148–Sn22 2.16, N151–Sn22 2.22", "dmae: O164–Sn13 2.30, O164–Sn16 2.07, N167–Sn16 2.24", "dmae: O180–Sn13 1.94"], "rise_from_its_starting_place_Å": 0.49, "bader_charges_e": {"Sn13": 2.7, "O148": -1.17, "N151": -1.11, "O164": -1.17, "N167": -1.1, "O180": -1.16, "N183": -1.04, "sum over the ligands": -1.19}, "gap_eV": {"r²SCAN+rVV10": 1.29, "HSE06-D3(BJ)": 2.27}, "band_edges_from_the_vacuum_eV": {"r²SCAN+rVV10": {"highest_filled": -5.22, "lowest_empty": -3.93}, "HSE06-D3(BJ)": {"highest_filled": -5.91, "lowest_empty": -3.64}}, "dipole_e_Å": 2.68, "positions_Å": "Sn13 6.16 0.11 16.03; Sn16 5.31 -3.88 15.68; Sn22 2.79 1.19 15.77; F78 7.30 1.89 15.60; F79 6.04 -0.17 14.17; F82 8.30 -0.57 15.80; F115 4.79 1.81 15.91; O148 4.09 -0.37 16.52; C149 3.84 -0.56 17.91; C150 3.47 0.75 18.58; N151 2.28 1.35 17.93; C152 1.06 0.58 18.31; C153 2.11 2.76 18.36; H154 3.05 -1.31 18.02; H155 4.75 -0.91 18.39; H156 3.25 0.60 19.64; H157 4.31 1.45 18.48; H158 1.13 -0.45 17.98; H159 0.19 1.05 17.88; H160 0.98 0.62 19.40; H161 1.26 3.20 17.84; H162 3.01 3.33 18.16; H163 1.90 2.75 19.44; O164 6.12 -2.14 16.44; C165 6.85 -2.53 17.64; C166 5.92 -3.31 18.55; N167 5.28 -4.45 17.84; C168 6.06 -5.69 18.10; C169 3.88 -4.64 18.33; H170 7.14 -1.63 18.17; H171 7.73 -3.11 17.37; H172 5.13 -2.66 18.93; H173 6.48 -3.69 19.41; H174 5.72 -6.50 17.46; H175 5.90 -5.97 19.14; H176 7.12 -5.50 17.94; H177 3.92 -4.82 19.40; H178 3.29 -3.75 18.13; H179 3.44 -5.50 17.84; O180 6.49 0.47 17.91; C181 7.76 0.81 18.48; C182 7.60 0.68 19.99; N183 7.43 -0.71 20.43; C184 6.81 -0.76 21.74; C185 8.70 -1.42 20.44; H186 8.55 0.16 18.11; H187 8.01 1.85 18.24; H188 8.47 1.15 20.47; H189 6.72 1.24 20.28; H190 5.84 -0.27 21.71; H191 7.42 -0.26 22.52; H192 6.68 -1.80 22.04; H193 8.54 -2.46 20.71; H194 9.40 -0.98 21.18; H195 9.18 -1.39 19.46"}, {"state": "Hdmae", "formula": "C₄H₁₁NO", "bonded_neighbours_Å": {"H1": "O2 0.97"}, "bader_charges_e": {"H1": 0.57, "O2": -1.14, "N5": -1.05}}, {"state": "HF", "formula": "HF", "bonded_neighbours_Å": {"H1": "F2 0.92"}, "bader_charges_e": {"H1": 0.72, "F2": -0.72}}, {"state": "the surface without its Sn atom and 4 F", "formula": "Sn₂₉F₁₁₆", "other_starts_relaxed_by_dft_lie_higher_by_eV": [0.0, 0.07, 0.16], "bonded_neighbours_Å": {"F82": "Sn4 1.90", "F78": "Sn21 1.90", "F77": "Sn10 1.86", "F79": "Sn20 1.90", "Sn21": "F113 1.88, F78 1.90, F114 1.92, F123 2.08, F112 2.10, F143 2.13", "Sn15": "F92 1.86, F93 1.88, F102 2.00, F124 2.01, F91 2.04", "Sn10": "F77 1.86, F70 1.88, F67 2.00, F68 2.01, F69 2.04", "Sn20": "F105 1.89, F79 1.90, F111 2.02, F75 2.03, F99 2.04, F110 2.04"}, "gap_eV": {"r²SCAN+rVV10": 3.42, "HSE06-D3(BJ)": 4.88}, "dipole_e_Å": 0.05, "positions_Å": "Sn10 7.72 16.62 15.20; Sn15 5.11 9.08 15.18; Sn20 5.14 15.41 11.73; Sn21 2.71 14.12 15.61; F77 7.22 15.30 16.40; F78 4.50 13.52 15.63; F79 5.30 15.49 13.62; F82 8.34 12.18 15.63"}, {"state": "SnF(dmae)₃", "formula": "SnC₁₂H₃₀N₃O₃F", "other_starts_relaxed_by_dft_lie_higher_by_eV": [0.1], "bonded_neighbours_Å": {"Sn1": "F2 1.98, O19 2.00, O35 2.03, O3 2.04, N38 2.27, N6 2.29"}, "bader_charges_e": {"Sn1": 2.51, "F2": -0.77, "O3": -1.2, "N6": -1.1, "O19": -1.21, "N22": -1.04, "O35": -1.2, "N38": -1.11}, "homo_lumo_gap_eV": {"r²SCAN+rVV10": 4.63, "HSE06-D3(BJ)": 5.32}, "positions_Å": "Sn1 9.49 8.92 10.12; F2 10.98 7.87 10.89; O3 8.11 9.94 9.02; C4 8.44 9.96 7.67; C5 8.92 8.58 7.21; N6 10.06 8.13 8.05; C7 10.20 6.66 8.05; C8 11.33 8.75 7.61; H9 9.21 10.72 7.45; H10 7.56 10.22 7.07; H11 9.22 8.57 6.15; H12 8.12 7.86 7.37; H13 11.01 6.39 8.72; H14 9.28 6.23 8.43; H15 10.40 6.30 7.04; H16 12.12 8.46 8.30; H17 11.58 8.41 6.60; H18 11.23 9.83 7.63; O19 10.64 10.55 10.07; C20 12.01 10.62 10.38; C21 12.27 11.48 11.61; N22 11.81 10.89 12.86; C23 12.58 9.71 13.22; C24 11.87 11.87 13.93; H25 12.54 11.11 9.54; H26 12.45 9.63 10.51; H27 11.74 12.43 11.48; H28 13.36 11.70 11.66; H29 12.44 8.92 12.47; H30 12.24 9.32 14.18; H31 13.66 9.93 13.31; H32 12.90 12.22 14.13; H33 11.26 12.73 13.68; H34 11.48 11.43 14.86; O35 8.27 7.30 10.32; C36 7.30 7.39 11.31; C37 7.06 8.84 11.75; N38 8.35 9.51 11.99; C39 8.20 10.98 12.08; C40 9.03 9.00 13.20; H41 7.58 6.78 12.19; H42 6.34 7.00 10.95; H43 6.44 8.89 12.66; H44 6.57 9.39 10.94; H45 9.18 11.42 12.21; H46 7.76 11.34 11.15; H47 7.55 11.23 12.92; H48 9.95 9.55 13.32; H49 8.38 9.13 14.07; H50 9.26 7.94 13.07"}, {"state": "SnF₄", "formula": "SnF₄", "bonded_neighbours_Å": {"Sn1": "F5 1.88, F4 1.88, F2 1.88, F3 1.88"}, "bader_charges_e": {"Sn1": 2.72, "F5": -0.68}}]}, "run_times": ["r²SCAN+rVV10 relaxation in our DFT code, with the learned potential PET-MAD choosing the steps, 23 runs (145 to 195 atoms): 55 to 310 s each on 16 vCPUs (AMD EPYC, AMD EPYC 9755, Intel Xeon, Intel Xeon 6975P-C).", "r²SCAN+rVV10 single point in our DFT code, with a search for lower electronic states, 23 runs (145 to 195 atoms): 74 to 721 s each on 16 vCPUs (AMD EPYC, AMD EPYC 9755, Intel Xeon).", "search for low forms with the learned potential PET-MAD and D3(BJ), 9 runs (145 to 195 atoms): 1,946 to 13,936 s each on 16 vCPUs (AMD EPYC, Intel Xeon).", "search for low forms with the learned potential PET-MAD and D3(BJ) (150 atoms): 3,029 s on 32 vCPUs (AMD EPYC).", "rev-vdW-DF2 single point in our DFT code, with a search for lower electronic states, 5 runs (145 to 195 atoms): 54 to 261 s each on 16 vCPUs (AMD EPYC, AMD EPYC 9755).", "RPBE single point in our DFT code, with a search for lower electronic states, 5 runs (145 to 195 atoms): 41 to 139 s each on 16 vCPUs (AMD EPYC, AMD EPYC 9755).", "HSE06-D3(BJ) single point in our DFT code, with a search for lower electronic states, 2 runs (145 to 150 atoms): 19 to 20 s each on one H200.", "ωB97M-V single point in our DFT code, with a search for lower electronic states, 2 runs (145 to 150 atoms): 34 to 40 s each on one H200.", "HSE06-D3(BJ) single point in our DFT code, with a search for lower electronic states, 2 runs (180 to 195 atoms): 30 to 36 s each on one H100.", "ωB97M-V single point in our DFT code, with a search for lower electronic states, 2 runs (180 to 195 atoms): 48 to 63 s each on one H100.", "search for a molecule's low forms with the learned potential OrbMol-v2, 4 runs (2 to 50 atoms): 13 to 271 s each on 8 vCPUs (AMD EPYC, Intel Xeon).", "r²SCAN+rVV10 relaxation of a molecule in our DFT code, with the learned potential OrbMol-v2 choosing the steps, 5 runs (2 to 50 atoms): 12 to 106 s each on 16 vCPUs (AMD EPYC).", "r²SCAN+rVV10 single point of a molecule in our DFT code, with a search for lower electronic states, 3 runs (2 to 17 atoms): 32 to 51 s each on 8 vCPUs (AMD EPYC).", "rev-vdW-DF2 single point of a molecule in our DFT code, with a search for lower electronic states, 3 runs (2 to 17 atoms): 18 to 31 s each on 8 vCPUs (AMD EPYC).", "RPBE single point of a molecule in our DFT code, with a search for lower electronic states, 3 runs (2 to 17 atoms): 9 to 18 s each on 8 vCPUs (AMD EPYC).", "HSE06-D3(BJ) single point of a molecule in our DFT code, with a search for lower electronic states, 2 runs (5 to 17 atoms): 10 to 17 s each on one H200.", "ωB97M-V single point of a molecule in our DFT code, with a search for lower electronic states, 2 runs (5 to 17 atoms): 13 to 19 s each on one H200.", "HSE06-D3(BJ) single point of a molecule in our DFT code, with a search for lower electronic states (2 atoms): 19 s on 8 vCPUs (AMD EPYC).", "ωB97M-V single point of a molecule in our DFT code, with a search for lower electronic states (2 atoms): 66 s on 8 vCPUs (AMD EPYC).", "r²SCAN+rVV10 single point of a molecule in our DFT code, with a search for lower electronic states, 2 runs (50 atoms): 70 to 153 s each on 16 vCPUs (AMD EPYC, Intel Xeon).", "rev-vdW-DF2 single point of a molecule in our DFT code, with a search for lower electronic states (50 atoms): 45 s on 16 vCPUs (AMD EPYC).", "RPBE single point of a molecule in our DFT code, with a search for lower electronic states (50 atoms): 73 s on 16 vCPUs (Intel Xeon).", "HSE06-D3(BJ) single point of a molecule in our DFT code, with a search for lower electronic states (50 atoms): 22 s on one H100.", "ωB97M-V single point of a molecule in our DFT code, with a search for lower electronic states (50 atoms): 32 s on one H100.", "HSE06-D3(BJ) single point in our DFT code, with a search for lower electronic states (145 atoms): 587 s on 16 vCPUs (Intel Xeon 6975P-C).", "ωB97M-V single point in our DFT code, with a search for lower electronic states (145 atoms): 1,337 s on 16 vCPUs (AMD EPYC).", "r²SCAN+rVV10 single point of the bulk crystal in our DFT code, with a search for lower electronic states (5 atoms): 7 s on 16 vCPUs (AMD EPYC).", "rev-vdW-DF2 single point of the bulk crystal in our DFT code, with a search for lower electronic states (5 atoms): 5 s on 16 vCPUs (AMD EPYC).", "RPBE single point of the bulk crystal in our DFT code, with a search for lower electronic states (5 atoms): 6 s on 16 vCPUs (AMD EPYC).", "HSE06-D3(BJ) single point of the bulk crystal in our DFT code, with a search for lower electronic states (5 atoms): 16 s on one H200.", "ωB97M-V single point of the bulk crystal in our DFT code, with a search for lower electronic states (5 atoms): 18 s on one H100."]}